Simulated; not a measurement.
{"formula": "Sr3BiS4", "space_group": "I4/mmm", "property": "electric field gradients and quadrupole couplings", "method": {"name": "r²SCAN+rVV10", "program": "dft", "known_error": "In our tests on 74 crystals, 83 quadrupole couplings of various elements lay typically 10% from the measured ones, and within 25% four times in five, though small ones can be far off."}, "notes": ["The gradients are for atoms at rest. Vzz is the tensor's principal value of largest size. A coupling is the size of eQVzz/h, for the isotope's tabulated quadrupole moment Q (Stone, IAEA, INDC(NDS)-0833, 2021, and for Bi arXiv:2503.19488). A site's number counts its element's sites in the structure's order. The gradients are calculated with harder PAW data than usual, which can change the gradients at elements other than Bi by about a tenth.", "Spin–orbit coupling is left out, which can move the gradients at and beside Bi. In our tests it moved some heavy elements' by next to nothing, and Bi's in Bi₂Se₃ by over half."], "values": {"sites": {"Sr1": {"Vzz_1e21_V_per_m2": 1.16, "asymmetry": 0.0, "isotope": "87Sr", "quadrupole_coupling_size_MHz": 8.56, "highest_NQR_line_MHz": 1.43}, "Sr2": {"Vzz_1e21_V_per_m2": -1.9, "asymmetry": 0.0, "isotope": "87Sr", "quadrupole_coupling_size_MHz": 14.0, "highest_NQR_line_MHz": 2.33}, "Bi": {"Vzz_1e21_V_per_m2": 97.3, "asymmetry": 0.0, "Vzz_axis": "along c (towards a neighbouring S)", "isotope": "209Bi", "quadrupole_coupling_size_MHz": 993, "highest_NQR_line_MHz": 166}, "S1": {"Vzz_1e21_V_per_m2": 10.2, "asymmetry": 0.04, "isotope": "33S", "quadrupole_coupling_size_MHz": 17.1, "highest_NQR_line_MHz": 8.53}, "S2": {"Vzz_1e21_V_per_m2": 5.06, "asymmetry": 0.0, "isotope": "33S", "quadrupole_coupling_size_MHz": 8.49, "highest_NQR_line_MHz": 4.25}}}, "structure": {"cell": {"a": 6.034, "c": 11.823}, "sites": [["Sr", "2a", 0, 0, 0], ["Sr", "4d", 0, 0.5, 0.25], ["Bi", "2b", 0, 0, 0.5], ["S", "4c", 0, 0.5, 0], ["S", "4e", 0, 0, 0.2535]], "relaxed_in": "r²SCAN+rVV10", "starting_structure": "a calculated one from the Alexandria database"}, "ground_state": {"method": "r²SCAN+rVV10", "program": "dft", "energy_above_hull_meV_per_atom": 94, "magnetic_order": "none"}, "notes_on_the_results": {"notes": ["By Löwdin's projections, Bi's p orbital along the axis of Vzz holds 0.60 electrons, and the two across it 0.96 each on average. These counts move charge from anions to cations, so they compare only between sites with like neighbours, and to about 0.03 electron. In our tests such counts followed large changes of a gradient, but not always those of about 10%.", "At Sr1, Sr2, S1 and S2, a coarser mesh of k-points may change the gradient by up to a quarter, or by 0.04 × 10²¹ V/m² where it is small."]}, "run_times": {"this_property": ["r²SCAN+rVV10 single point with electric field gradients, 2 runs (8 atoms, 800 eV cutoff): 27 s (864 k-points) and 30 s (2,025 k-points) on 16 vCPUs (Intel Xeon).", "r²SCAN+rVV10 single point (8 atoms, 432 k-points): 22 s on 4 vCPUs (Intel Xeon).", "Together these used 17 vCPU-minutes."]}}